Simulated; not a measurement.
{"material": "amorphous Y₀.₉Ti₀.₁O₀.₉₄N₀.₄ on monolayer WSe₂", "family": "amorphous insulators on monolayer channels", "design": {"channel": "WSe2", "host": "Y", "guest": "Ti", "share": 0.1, "nitrogen": 0.3}, "what": "one cell of amorphous Y₀.₉Ti₀.₁O₀.₉₄N₀.₄", "formula": "Ti4Y39N17O41", "method": "Quenched from the melt with the learned potential PET-MAD, which also gave the vibrations, and relaxed with its cell in r²SCAN (our DFT code). The gap with vibrations is from one snapshot, so its difference from the gap at rest is noisy. A gap is at Γ. It passes over one filled level for every 20 anions, and up to as many empty ones that are spread over fewer than ten atoms. The optical permittivity is from r²SCAN in VASP.", "check_against_measurements": {"summary": "This method failed its check, against 20 barriers for holes by photoemission on MoS₂ and WS₂ of one or more layers. A change of insulator was 1.31 eV off (root mean square), where 0.5 was allowed and predicting no change gives 1.28. The values were 1.0 eV off, and the worst, one each of TiO₂ and ZnO, 2.5 eV. Three changes of channel on silica were 0.95 eV off, against 0.57. Six conduction edges by internal photoemission were from 0.4 eV too low to 1.4 eV too high. These figures are from before hydrogen was tethered to the anions in the melt. The channel's gap, which the barrier for electrons subtracts, is unchecked, as are the density, the permittivity and the bonds.", "properties": {}}, "caveats": ["By our own rule, a cell is partly crystallised if its cations' strongest Bragg peak is over half a perfect crystal's. Glassy ones have 0.15 to 0.4 of it, and some lie between.", "The hybrid's gaps of these glasses can miss those of real films by about 2 eV either way. Silica's is 9.9 eV against a measured 8.9 (Afanas'ev and Stesmans, 2000)."], "quench_ps": 13.8, "partly_crystallised": true, "density_g_cm3": 4.906, "optical_permittivity_zz": 4.627, "gap_ev": {"r2scan": 2.935, "hse06": 3.646, "dielectric_dependent_pbe0": 4.12, "dielectric_dependent_pbe0_with_vibrations": 3.978}, "cations": {"Ti": {"anions_around": 4.5, "median_bond_angstrom": 1.912}, "Y": {"anions_around": 5.949, "median_bond_angstrom": 2.321}}, "largest_force_left_ev_angstrom": 0.041, "structure_from_learned_potential": {"lattice_angstrom": [[11.559, 0.0, 0.0], [0.0, 11.559, 0.0], [0.0, 0.0, 11.559]], "sites_fractional": [["O", 0.6437, 0.7279, 0.5911], ["N", 0.9344, 0.1235, 0.3789], ["O", 0.627, 0.4321, 0.9246], ["O", 0.6362, 0.7664, 0.0892], ["Y", 0.6866, 0.6109, 0.9884], ["N", 0.3269, 0.4071, 0.9171], ["O", 0.6398, 0.1472, 0.3662], ["O", 0.9008, 0.2349, 0.1144], ["N", 0.426, 0.6415, 0.3945], ["Ti", 0.7822, 0.5153, 0.2333], ["Y", 0.9968, 0.5268, 0.9997], ["O", 0.1843, 0.0892, 0.4442], ["O", 0.1516, 0.8732, 0.2478], ["Y", 0.2966, 0.1937, 0.3159], ["O", 0.9022, 0.7345, 0.0728], ["O", 0.6405, 0.4804, 0.4423], ["Y", 0.0386, 0.9499, 0.402], ["O", 0.8289, 0.4902, 0.0702], ["Y", 0.5434, 0.8731, 0.5163], ["O", 0.7881, 0.0155, 0.1243], ["Y", 0.9038, 0.5867, 0.7173], ["Y", 0.7975, 0.1528, 0.2524], ["Y", 0.0727, 0.2264, 0.5124], ["Y", 0.2406, 0.946, 0.0955], ["O", 0.1112, 0.9459, 0.7017], ["Y", 0.9636, 0.2873, 0.7771], ["Y", 0.7433, 0.3215, 0.0388], ["Y", 0.7928, 0.0854, 0.5133], ["N", 0.4901, 0.4239, 0.686], ["O", 0.1632, 0.3169, 0.3481], ["Y", 0.4388, 0.5521, 0.8304], ["N", 0.3245, 0.6242, 0.6991], ["N", 0.9689, 0.5385, 0.2749], ["Y", 0.9848, 0.7956, 0.9109], ["Ti", 0.3013, 0.0012, 0.5241], ["O", 0.3399, 0.3993, 0.1846], ["Ti", 0.9517, 0.9765, 0.6839], ["Y", 0.8009, 0.7533, 0.4548], ["Y", 0.2181, 0.2721, 0.0104], ["Y", 0.0437, 0.7138, 0.2066], ["O", 0.2189, 0.6299, 0.2535], ["Y", 0.3007, 0.7824, 0.3386], ["N", 0.8656, 0.9467, 0.8258], ["O", 0.3027, 0.1566, 0.8705], ["Y", 0.5842, 0.3445, 0.3121], ["Y", 0.2957, 0.4769, 0.3636], ["Y", 0.6979, 0.0741, 0.7907], ["Y", 0.4817, 0.406, 0.0593], ["N", 0.3028, 0.9, 0.8983], ["O", 0.7928, 0.3574, 0.2946], ["O", 0.1053, 0.4079, 0.0883], ["O", 0.1525, 0.3206, 0.6739], ["N", 0.6293, 0.4932, 0.1781], ["O", 0.0671, 0.691, 0.7517], ["O", 0.9253, 0.8203, 0.317], ["O", 0.8195, 0.4154, 0.7024], ["N", 0.8888, 0.9093, 0.5516], ["N", 0.4466, 0.61, 0.0432], ["N", 0.6429, 0.8698, 0.3448], ["O", 0.5375, 0.1851, 0.767], ["Y", 0.7912, 0.4011, 0.5115], ["Y", 0.2653, 0.5575, 0.0799], ["O", 0.0633, 0.9561, 0.9987], ["N", 0.5863, 0.9372, 0.8618], ["Y", 0.1608, 0.0391, 0.8517], ["N", 0.89, 0.5919, 0.5245], ["Y", 0.7831, 0.8374, 0.1833], ["Y", 0.4278, 0.0191, 0.7884], ["Y", 0.0033, 0.3445, 0.2475], ["O", 0.7965, 0.2182, 0.8842], ["O", 0.1165, 0.6692, 0.0231], ["Y", 0.4792, 0.8072, 0.981], ["O", 0.3878, 0.9016, 0.6361], ["O", 0.4054, 0.8678, 0.1746], ["O", 0.2118, 0.8618, 0.4923], ["O", 0.6949, 0.2477, 0.58], ["O", 0.1574, 0.5396, 0.4969], ["O", 0.6358, 0.0052, 0.6124], ["O", 0.9711, 0.3773, 0.456], ["Y", 0.3459, 0.2917, 0.7444], ["Y", 0.1695, 0.5206, 0.6897], ["O", 0.5778, 0.6883, 0.8511], ["N", 0.4158, 0.0104, 0.4133], ["Y", 0.914, 0.0807, 0.9927], ["N", 0.4227, 0.3078, 0.4116], ["Y", 0.5147, 0.5699, 0.5527], ["O", 0.3491, 0.1267, 0.6248], ["Y", 0.6945, 0.8072, 0.7675], ["Y", 0.2406, 0.7943, 0.7056], ["Y", 0.5385, 0.9974, 0.2624], ["Ti", 0.0084, 0.5326, 0.435], ["N", 0.937, 0.1383, 0.6481], ["O", 0.0588, 0.1929, 0.9145], ["O", 0.7465, 0.661, 0.287], ["O", 0.2646, 0.1289, 0.1363], ["Y", 0.5168, 0.1813, 0.5315], ["O", 0.8215, 0.6811, 0.8542], ["O", 0.5983, 0.2525, 0.1343], ["Y", 0.5525, 0.6663, 0.2403], ["Y", 0.6442, 0.3431, 0.7527], ["O", 0.0156, 0.4686, 0.8239]]}, "structure_after_r2scan": {"lattice_angstrom": [[11.577, -0.142, 0.011], [-0.142, 11.509, -0.086], [0.011, -0.086, 11.57]], "sites_fractional": [["O", 0.6422, 0.7247, 0.59], ["N", 0.9351, 0.1189, 0.3802], ["O", 0.63, 0.4327, 0.9255], ["O", 0.6382, 0.7701, 0.0919], ["Y", 0.6908, 0.614, 0.9891], ["N", 0.3246, 0.4115, 0.9148], ["O", 0.6376, 0.151, 0.3638], ["O", 0.8989, 0.2364, 0.116], ["N", 0.4278, 0.6431, 0.3921], ["Ti", 0.7828, 0.5167, 0.2335], ["Y", 0.9961, 0.5275, 0.9972], ["O", 0.1858, 0.0903, 0.4473], ["O", 0.1537, 0.8724, 0.2492], ["Y", 0.2924, 0.1906, 0.314], ["O", 0.9003, 0.7336, 0.0736], ["O", 0.6414, 0.4737, 0.4455], ["Y", 0.0409, 0.9466, 0.405], ["O", 0.8294, 0.4904, 0.071], ["Y", 0.5405, 0.8682, 0.5188], ["O", 0.7899, 0.0155, 0.1262], ["Y", 0.904, 0.5866, 0.7167], ["Y", 0.8004, 0.1528, 0.2553], ["Y", 0.0691, 0.2262, 0.5087], ["Y", 0.2407, 0.9421, 0.0948], ["O", 0.1114, 0.9501, 0.7038], ["Y", 0.9643, 0.286, 0.7771], ["Y", 0.7394, 0.3202, 0.0411], ["Y", 0.7887, 0.0752, 0.5124], ["N", 0.4905, 0.4215, 0.6845], ["O", 0.1612, 0.3151, 0.3436], ["Y", 0.4405, 0.5534, 0.8285], ["N", 0.3237, 0.6262, 0.704], ["N", 0.9663, 0.54, 0.2758], ["Y", 0.9837, 0.7969, 0.9121], ["Ti", 0.3016, 0.0006, 0.5258], ["O", 0.3333, 0.3984, 0.1762], ["Ti", 0.9526, 0.978, 0.6845], ["Y", 0.799, 0.7501, 0.4566], ["Y", 0.2196, 0.2758, 0.0136], ["Y", 0.0444, 0.7134, 0.2056], ["O", 0.2185, 0.6292, 0.2512], ["Y", 0.3025, 0.7836, 0.3382], ["N", 0.866, 0.9471, 0.8253], ["O", 0.3054, 0.1603, 0.8727], ["Y", 0.5832, 0.3424, 0.307], ["Y", 0.2934, 0.4771, 0.3577], ["Y", 0.7001, 0.0767, 0.7895], ["Y", 0.4806, 0.4071, 0.0554], ["N", 0.3026, 0.9001, 0.8976], ["O", 0.7903, 0.3576, 0.293], ["O", 0.1028, 0.4115, 0.0857], ["O", 0.1503, 0.3203, 0.6723], ["N", 0.6291, 0.4913, 0.1762], ["O", 0.0679, 0.6924, 0.7546], ["O", 0.9276, 0.8163, 0.3197], ["O", 0.8208, 0.4136, 0.7002], ["N", 0.8892, 0.905, 0.554], ["N", 0.4492, 0.6108, 0.0454], ["N", 0.6501, 0.8788, 0.352], ["O", 0.5427, 0.1854, 0.7731], ["Y", 0.7915, 0.3948, 0.5099], ["Y", 0.2653, 0.5589, 0.0753], ["O", 0.0622, 0.9571, 0.001], ["N", 0.587, 0.9387, 0.8623], ["Y", 0.1629, 0.0407, 0.8567], ["N", 0.8912, 0.591, 0.5245], ["Y", 0.7858, 0.8393, 0.1889], ["Y", 0.4303, 0.0223, 0.7908], ["Y", 0.0039, 0.3476, 0.2439], ["O", 0.8003, 0.219, 0.8864], ["O", 0.1167, 0.6722, 0.024], ["Y", 0.4832, 0.809, 0.9814], ["O", 0.3867, 0.9036, 0.6365], ["O", 0.4068, 0.8702, 0.1743], ["O", 0.2103, 0.8611, 0.4914], ["O", 0.695, 0.2413, 0.5823], ["O", 0.1582, 0.5391, 0.4957], ["O", 0.6382, 0.9977, 0.6163], ["O", 0.9709, 0.377, 0.4529], ["Y", 0.3417, 0.2933, 0.7439], ["Y", 0.1678, 0.5217, 0.6899], ["O", 0.5814, 0.6888, 0.8539], ["N", 0.4159, 0.006, 0.4143], ["Y", 0.9142, 0.082, 0.9933], ["N", 0.4198, 0.3086, 0.4066], ["Y", 0.5154, 0.5649, 0.5482], ["O", 0.3536, 0.1288, 0.6259], ["Y", 0.6961, 0.8092, 0.7673], ["Y", 0.241, 0.7956, 0.7119], ["Y", 0.5419, 0.9979, 0.2645], ["Ti", 0.0081, 0.5336, 0.4351], ["N", 0.9323, 0.1371, 0.6467], ["O", 0.0596, 0.1938, 0.9145], ["O", 0.7435, 0.6617, 0.287], ["O", 0.2586, 0.1265, 0.1341], ["Y", 0.5147, 0.1872, 0.5287], ["O", 0.8224, 0.6816, 0.8526], ["O", 0.5892, 0.2511, 0.1298], ["Y", 0.5504, 0.6634, 0.2341], ["Y", 0.6447, 0.345, 0.7526], ["O", 0.0152, 0.4698, 0.8218]]}, "run_times": ["r²SCAN and HSE06 on the channel in our DFT code, 2 runs (3 to 12 atoms): 24 to 45 s each on 16 vCPUs (AMD EPYC, Intel Xeon).", "melt, quench and vibrations of the glass with PET-MAD, 6 runs (101 atoms): 1,977 to 2,449 s each on 4 vCPUs (AMD EPYC).", "r²SCAN relaxation of the glass in our DFT code, 6 runs (101 atoms): 224 to 475 s each on 16 vCPUs (AMD EPYC, Intel Xeon).", "levels of the glass in our DFT code, once with HSE06 and twice with dielectric-dependent PBE0, 6 runs (101 atoms): 258 to 420 s each on 16 vCPUs (AMD EPYC).", "melt and quench of the film with PET-MAD, 16 runs (129 atoms): 1,129 to 3,115 s each on 4 vCPUs (AMD EPYC, Intel Xeon).", "relaxation of the sheet on the film with PET-MAD and D3, 16 runs (165 atoms): 224 to 1,116 s each on 4 vCPUs (AMD EPYC, Intel Xeon).", "r²SCAN+rVV10 relaxation of the stack in our DFT code, 16 runs (165 atoms): 97 to 572 s each on 16 vCPUs (AMD EPYC, Intel Xeon)."]}